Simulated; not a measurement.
{"subject": "Si with O on 1.56% of the Si sites (7.7×10²⁰ cm⁻³)", "series": ["Dopants on 1.56% of the Si sites of Si (7.7×10²⁰ cm⁻³)", "O in Si"], "host": {"name": "Si", "space_group": "Fd-3m", "conventional_vectors_ang": {"a": [5.444, 0.0, 0.0], "b": [0.0, 5.444, 0.0], "c": [0.0, 0.0, 5.444]}, "about": "Its lattice was relaxed beforehand in our DFT code, with r²SCAN.", "conduction_edge_at": "0.83 of the way from Γ to X", "valence_edge_at": "Γ"}, "cell": {"about": "One neutral dopant in a periodic cell with the undoped lattice, so the dopants form an ordered array, all of them substitutional, with no pairs, clusters or compensating defects. It doesn't show whether so much can be dissolved, or how much of it would be active in a real sample. In particular, one neutral dopant can't form a negative DX centre by taking another's electron.", "formula": "Si63O", "nearest_dopants_apart_ang": 10.9, "vectors_ang": [[10.889, 0.0, 0.0], [0.0, 10.889, 0.0], [0.0, 0.0, 10.889]]}, "structure": {"method": "r²SCAN in VASP 6.6.1 (our patched build), on a k-mesh of 3×3×3, through Γ, with our own optimiser. PBEsol first relaxed 6 starts with no symmetry in a cell of 64 atoms: the dopant on its site, with its neighbours moved out or in, with a bond broken in either of two ways, and shaken. r²SCAN then relaxed the lowest few there, each with the symmetry that it nearly had, and the best once more with no symmetry and a bond stretched. A form with less symmetry is taken only if it's lower by about 0.03 eV. In r²SCAN, a dopant whose valence differs from the replaced atom's began with a moment, and unless one is given lost it, or was lower without it. A hybrid's own relaxation, which wasn't run, might trap a carrier that this leaves free.", "known_error": "The search can miss a lower form for a dopant with two or more spare electrons. ", "site": "Si site, beside 4 Si", "point_group": "mm2", "keeps_the_site's_symmetry": false, "dopant's_move_ang": 1.04, "bonds_ang": ["Si 1.693", "Si 1.693", "Si 3.069", "Si 3.069"], "the_replaced_atom's_bonds_ang": ["Si 2.357", "Si 2.357", "Si 2.357", "Si 2.357"], "atoms_near_the_dopant_ang": ["O 0.000 0.000 0.000", "Si -0.452 -1.154 -1.154", "Si -0.452 1.154 1.154", "Si 2.503 -1.256 1.256", "Si 2.503 1.256 -1.256", "Si -1.722 -0.031 2.731", "Si -1.722 0.031 -2.731", "Si -1.722 2.731 -0.031", "Si -1.722 -2.731 0.031", "Si -3.096 -1.392 1.392", "Si -3.096 1.392 -1.392", "Si 1.005 2.568 2.568", "Si 1.005 -2.568 -2.568", "Si 1.076 2.630 -2.630", "Si 1.076 -2.630 2.630"], "other_forms": [{"energy_over_it_eV": 0.42, "site": "Si site, beside 4 Si", "point_group": "3m", "keeps_the_site's_symmetry": false, "dopant's_move_ang": 0.73, "bonds_ang": ["Si 1.924", "Si 1.924", "Si 1.924", "Si 3.083"]}, {"energy_over_it_eV": 0.87, "site": "Si site, beside 4 Si", "point_group": "-43m", "keeps_the_site's_symmetry": true, "dopant's_move_ang": 0.0, "bonds_ang": ["Si 2.150", "Si 2.150", "Si 2.150", "Si 2.150"]}]}, "lattice_strain": {"method": "r²SCAN in VASP 6.6.1 (our patched build): the doped cell's stress, less the undoped cell's and corrected for the plane waves' cutoff and the forces left on its atoms, over the host's stiffness. This is the strain that would free the cell, to first order, averaged over the dopant's orientations. It includes the free carriers' own effect. The bands below are at the undoped lattice, and the gap's further change is the undoped host's under this strain, in r²SCAN.", "known_error": "Against measured lattices, for 17 dopants in Si, Ge, diamond, GaAs, GaSb and two oxides, the median error in the strain over the dopants' density was 0.25 Å³, or 9%, with every sign right, which passed our check. In those oxides, Nb's in SrTiO₃ was 1% too large, and Sn's in In₂O₃ 37% too small. It has no layered host.", "mean_linear_strain_percent": -0.27, "linear_strain_over_the_dopants'_density_ang3": -3.48, "gap's_further_change_eV": -0.014}, "bands": {"method": "Each method is a self-consistent run in VASP 6.6.1 (our patched build) on the structure above, with a Gaussian smearing of 0.08 eV and no spin–orbit coupling. Our own script unfolds its orbitals by projecting them on the host's Bloch states. A doped cell's band edge is where most of the weight of the host's edge state has gone, so the dopant's own states may lie in the gap beyond it. Where the dopant splits degenerate states, an edge or valley is the mean of those that fold onto one k-point of the cell. Changes are from the same cell with no dopant, and an edge's own shift is against the mean potential at the cores of the host's atoms beyond the dopant's neighbours. A share on an atom is that of the weight within all the atoms' spheres. Carriers count as free where over half of their orbital (or 35%, if that gives a whole number of them) lies on the host's few states nearest the edge, or nearly all on its nearest dozen, and the edge itself holds some. Two filled orbitals that share one such state evenly count as one. The plane waves reach 430 eV, with the PAW files O_GW and Si_GW. The array folds host states near the conduction edge onto each other, and the dopant's self-consistent potential mixes them. The scattering potential is the root-mean-square matrix element between those that first become nearly level, about 0.04 eV from the edge and 0.58 Å⁻¹ apart, times the cell's volume. Where a second band is nearly level at the same wavevector, the mean includes the element with it too, which may be zero by symmetry. In the Born approximation the rate of scattering between them goes as its square. It isn't a mobility, and says nothing of scattering between other states. It's left out where the dopant mixes them strongly with further levels. Levels are from the doped cell's valence edge, and their ranges are over the k-points that were run. The dopant's own are the states with over a quarter of their weight on it, within the energies that were looked at.", "known_error": "Which of a dopant's carriers are bound, and its own levels, weren't checked against measurements, and one dopant in a cell can't be a mixture of charge states. Mo on 6.25% of In₂O₃'s In sites has no free electrons here in HSE06, though measured Mo-doped films have 2 to 5×10²⁰ cm⁻³. In our tests on F in ZnO and Al in Si, a cutoff of 620 eV with finer grids moved the meta-GGAs' change of gap, Fermi level and mass by at most 1%. For Al in 54 atoms of Si, a finer k-mesh moved HSE06's by 3%, 1% and under 1%. The array's shape matters. For 147 dopants in two shapes of cell, scaled to one concentration, r²SCAN's change of gap differed by a median of 0.012 eV (28% of it), and for one in ten by over 0.04 eV, or more than its own size. ", "HSE06, a screened hybrid": {"k_mesh": "2×2×2, shifted off Γ", "spin": "It was run without spin.", "outcome": "It gives no free carriers.", "undoped_gap_eV": 1.142, "gap_change_eV": 0.105, "conduction_edge": {"shift_eV": 0.026, "weight_kept_percent": 86, "on_the_dopant_percent": 1.0, "split_between": [{"shift_eV": 0.026, "weight_percent": 86}, {"shift_eV": 0.18, "weight_percent": 9}]}, "valence_edge": {"shift_eV": -0.078, "weight_kept_percent": 83, "on_the_dopant_percent": 1.1, "split_between": [{"shift_eV": -0.148, "weight_percent": 53}, {"shift_eV": 0.045, "weight_percent": 30}, {"shift_eV": 1.072, "weight_percent": 7}]}, "gap_between_the_cell's_filled_and_empty_bands_at_the_k_points_run_eV": 0.671, "conduction_band_at_the_level_that_one_electron_for_each_dopant_would_reach": {"slope_over_the_undoped_band's": 0.95, "at_each_pair_of_k_points": [0.99, 0.83, 1.05, 0.93], "with_only_the_seven_nearest_put_down_to_the_array": 0.94, "with_the_array's_own_slowing": 0.87, "weight_kept_percent": 79, "on_the_dopant_percent": 1.1, "mostly_in_its_shell": "p", "on_the_replaced_atom_when_undoped_percent": 1.6}, "scattering_potential_for_electrons_eV_ang3": 28.0, "impurity_bands_in_the_gap": [{"range_at_its_few_k_points_eV": [0.79, 1.18], "on_the_dopant_percent": 2, "on_its_neighbours_percent": 48, "can_hold_electrons": 2}], "energies_looked_at_eV": [-1.0, 3.2], "notes": ["The cell's own gap is narrower than that between these edges, since other states lie between them.", "Its k-mesh is too coarse to give a wide band's mean level or filling, and may part one such band into several entries."]}, "r²SCAN, a meta-GGA": {"k_mesh": "6×6×6, shifted off Γ", "spin": "It was run without spin.", "outcome": "It gives no free carriers.", "undoped_gap_eV": 0.779, "gap_change_eV": 0.113, "conduction_edge": {"shift_eV": 0.024, "weight_kept_percent": 83, "on_the_dopant_percent": 1.2, "split_between": [{"shift_eV": 0.024, "weight_percent": 83}, {"shift_eV": 0.166, "weight_percent": 11}]}, "valence_edge": {"shift_eV": -0.089, "weight_kept_percent": 80, "on_the_dopant_percent": 1.2, "split_between": [{"shift_eV": -0.156, "weight_percent": 51}, {"shift_eV": 0.025, "weight_percent": 30}, {"shift_eV": 0.738, "weight_percent": 10}]}, "gap_between_the_cell's_filled_and_empty_bands_at_the_k_points_run_eV": 0.353, "conduction_band_at_the_level_that_one_electron_for_each_dopant_would_reach": {"slope_over_the_undoped_band's": 0.94, "at_each_pair_of_k_points": [0.98, 0.82, 1.04, 0.92], "with_only_the_seven_nearest_put_down_to_the_array": 0.93, "with_the_array's_own_slowing": 0.87, "weight_kept_percent": 77, "on_the_dopant_percent": 1.2, "mostly_in_its_shell": "p", "on_the_replaced_atom_when_undoped_percent": 1.6}, "scattering_potential_for_electrons_eV_ang3": 24.0, "impurity_bands_in_the_gap": [{"mean_eV": 0.66, "range_eV": [0.47, 0.89], "filled_percent": 0, "on_the_dopant_percent": 2, "on_its_neighbours_percent": 47, "can_hold_electrons": 2}], "energies_looked_at_eV": [-1.1, 2.3], "notes": ["The cell's own gap is narrower than that between these edges, since other states lie between them."]}, "TASK, a meta-GGA made for band gaps": {"k_mesh": "6×6×6, shifted off Γ", "spin": "It was run without spin.", "outcome": "It gives no free carriers.", "undoped_gap_eV": 1.024, "gap_change_eV": 0.114, "conduction_edge": {"shift_eV": 0.018, "weight_kept_percent": 81, "on_the_dopant_percent": 1.1, "split_between": [{"shift_eV": 0.018, "weight_percent": 81}, {"shift_eV": 0.15, "weight_percent": 13}]}, "valence_edge": {"shift_eV": -0.096, "weight_kept_percent": 81, "on_the_dopant_percent": 1.2, "split_between": [{"shift_eV": -0.176, "weight_percent": 51}, {"shift_eV": 0.038, "weight_percent": 30}, {"shift_eV": 0.845, "weight_percent": 10}]}, "gap_between_the_cell's_filled_and_empty_bands_at_the_k_points_run_eV": 0.428, "conduction_band_at_the_level_that_one_electron_for_each_dopant_would_reach": {"slope_over_the_undoped_band's": 0.93, "at_each_pair_of_k_points": [0.97, 0.85, 1.01, 0.92], "with_only_the_seven_nearest_put_down_to_the_array": 0.92, "with_the_array's_own_slowing": 0.89, "weight_kept_percent": 77, "on_the_dopant_percent": 1.2, "mostly_in_its_shell": "p", "on_the_replaced_atom_when_undoped_percent": 1.6}, "scattering_potential_for_electrons_eV_ang3": 23.0, "impurity_bands_in_the_gap": [{"mean_eV": 0.76, "range_eV": [0.56, 0.98], "filled_percent": 0, "on_the_dopant_percent": 2, "on_its_neighbours_percent": 49, "can_hold_electrons": 2}], "energies_looked_at_eV": [-1.0, 2.7], "notes": ["The cell's own gap is narrower than that between these edges, since other states lie between them."]}, "LAK, a meta-GGA made for gaps and bonding": {"k_mesh": "6×6×6, shifted off Γ", "spin": "It was run without spin.", "outcome": "It gives no free carriers.", "undoped_gap_eV": 1.137, "gap_change_eV": 0.082, "conduction_edge": {"shift_eV": 0.007, "weight_kept_percent": 78, "on_the_dopant_percent": 1.3, "split_between": [{"shift_eV": 0.007, "weight_percent": 78}, {"shift_eV": 0.142, "weight_percent": 16}]}, "valence_edge": {"shift_eV": -0.075, "weight_kept_percent": 83, "on_the_dopant_percent": 1.3, "split_between": [{"shift_eV": -0.143, "weight_percent": 53}, {"shift_eV": 0.044, "weight_percent": 30}, {"shift_eV": 0.901, "weight_percent": 9}]}, "gap_between_the_cell's_filled_and_empty_bands_at_the_k_points_run_eV": 0.527, "conduction_band_at_the_level_that_one_electron_for_each_dopant_would_reach": {"slope_over_the_undoped_band's": 0.91, "at_each_pair_of_k_points": [0.98, 0.79, 0.99, 0.91], "with_only_the_seven_nearest_put_down_to_the_array": 0.9, "with_the_array's_own_slowing": 0.87, "weight_kept_percent": 74, "on_the_dopant_percent": 1.4, "mostly_in_its_shell": "s", "on_the_replaced_atom_when_undoped_percent": 1.6}, "scattering_potential_for_electrons_eV_ang3": 22.0, "impurity_bands_in_the_gap": [{"mean_eV": 0.82, "range_eV": [0.65, 1.02], "filled_percent": 0, "on_the_dopant_percent": 3, "on_its_neighbours_percent": 50, "can_hold_electrons": 2}], "energies_looked_at_eV": [-1.1, 2.7], "notes": ["The cell's own gap is narrower than that between these edges, since other states lie between them."]}, "agreement": "The methods agree on the number of free carriers. At the undoped lattice the gap widens in HSE06, r²SCAN, TASK and LAK."}, "repeat_in_a_second_code": {"method": "This case was drawn to be run in PBEsol in both VASP and Quantum ESPRESSO 7.5 (PseudoDojo's norm-conserving potentials, at 90 Ry), on the same structure and k-points. That tests the programs and potentials, and not the functional or our unfolding, since both take VASP's weights. Nor are these strains predictions, as the atoms aren't at rest in PBEsol.", "gap_change_eV": {"VASP": 0.13, "Quantum ESPRESSO": 0.13, "difference_percent": 0}, "conduction_band's_slope_over_the_undoped_one's": {"VASP": 0.955, "Quantum ESPRESSO": 0.958, "difference_percent": 0}, "scattering_potential_for_electrons_eV_ang3": {"VASP": 25, "Quantum ESPRESSO": 24, "difference_percent": -4}, "linear_strain_over_the_dopants'_density_ang3": {"VASP": -3.34, "Quantum ESPRESSO": -3.28, "difference_percent": 2}}, "run_times": ["PBEsol bands of the doped cell in Quantum ESPRESSO (64 atoms): 1,237 s on 32 vCPUs (AMD EPYC).", "PBEsol bands of the undoped cell in Quantum ESPRESSO (64 atoms): 759 s on 32 vCPUs (AMD EPYC)."]}